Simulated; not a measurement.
{"formula": "MnGeSe3", "space_group": "R-3", "property": "relaxed structure and formation energy", "method": {"name": "r²SCAN+rVV10", "program": "dft", "known_error": "On layered crystals in our tests, it missed measured formation enthalpies by 0.08 eV per atom and volumes by 1.9% on average. Its competing phases and elements may have used any of our builds. Put on one zero, their energies agreed within 0.13 meV per atom in nine of ten, but about one magnetic run in fifty ended in another state."}, "notes": ["A learned potential took the relaxation's first steps, and DFT finished it. No distortion of lower symmetry was looked for, except any that an order of spins or orbitals brings, so the crystal may be unstable against one.", "The hull is built from a list of measured and predicted phases of these elements, in the same method. Most of those were relaxed by a learned potential and then loosely by DFT, which in a few left the potential's cell as it was.", "In our tests the cohesive energies of 22 transition metals missed by 0.4 eV per atom on average, and a compound carries its elements' errors in proportion.", "The states at the Fermi level are averaged over about 0.1 eV.", "Without a U, r²SCAN+rVV10 can turn an insulating sulfide or selenide with moments into a metal, as r²SCAN did GaV₄S₈ in our tests, though most such metals had no gap in HSE06 either.", "r²SCAN+rVV10 can give a metal moments that are too large, or that the real one lacks, and can choose the wrong order."], "caution": "Some of these results are doubtful; see the notes after them.", "structure": {"cell": {"a": 6.38, "c": 19.375}, "sites": [["Mn", "6c", 0, 0, 0.1658], ["Ge", "6c", 0, 0, 0.439], ["Se", "18f", 0.0023, 0.3638, 0.4139]], "relaxed_in": "r²SCAN+rVV10", "before_relaxation": {"source": "a calculated one from the Alexandria database", "space_group": "R-3", "cell": {"a": 6.404, "c": 20.464}, "sites": [["Mn", "6c", 0, 0, 0.1663], ["Ge", "6c", 0, 0, 0.4414], ["Se", "18f", 0.001, 0.3696, 0.419]]}}, "values": {"formation_energy_eV_per_atom": -0.503, "energy_above_hull_meV_per_atom": 50, "cohesive_energy_eV_per_atom": 3.63, "band_gap_eV": 0.0, "states_at_fermi_level_per_eV_per_atom": 0.41, "unenhanced_sommerfeld_coefficient_mJ_per_K2_per_mol_of_atoms": 0.95, "density_g_per_cm3": 5.32, "volume_Å3_per_atom": 22.77, "magnetic_order": "ferromagnetic", "kind_of_order_is_decided_in_this_method": true, "net_moment_μB_per_formula_unit": 4.0, "dimensions_of_bonding": 2, "is_polar": false, "nearest_neighbours_Å": {"Ge–Se": 2.36, "Mn–Se": 2.63}, "neighbours": {"Mn": "6 Se (3 at 2.63 and 3 at 2.64 Å) [MnSe₆ octahedron, angles 84 to 101°]", "Ge": "3 Se at 2.36 Å and 1 Ge at 2.36 Å [GeSe₃, with angles of 116°]", "Se": "1 Ge at 2.36 Å and 2 Mn at 2.63 and 2.64 Å"}, "shortest_distances_of_other_pairs_Å": {"Mn–Mn": 3.68, "Mn–Ge": 3.86}, "lowest_mixture_of_other_formulas": [{"formula": "GeSe2", "space_group": "I-42d", "share_of_atoms": 0.6, "formation_energy_eV_per_atom": -0.301, "structure_is_from": "the Materials Project"}, {"formula": "MnSe", "space_group": "P6_3/mmc", "share_of_atoms": 0.4, "formation_energy_eV_per_atom": -0.93, "structure_is_from": "the Materials Project"}], "energy_above_that_mixture_meV_per_atom": 50}, "notes_on_the_results": {"notes": ["Through its 6 Se, Mn shares edges with 3 Mn, and corners with 6 Ge. Through its 3 Se, Ge shares corners with 6 Mn.", "The strongest bonds, judged by their lengths, form layers, and the shortest contact between those is Se–Se at 3.74 Å.", "The formation energy is relative to antiferromagnetic δ-Mn (lower in r²SCAN+rVV10 than its usual form), diamond Ge and trigonal Se.", "Another structure of this formula, one from Alexandria in space group P2_1/m, lies 13 meV per atom above the crystal.", "The Mn ions lie on a symmetry axis and, by a rough count from the net moment, may have their d level partly filled. Uniform strains that split it led to no clearly lower state, but no run started from a Jahn–Teller distortion that alternates from ion to ion. So r²SCAN+rVV10 could have missed a gap that needs such a distortion, or an order of the orbitals or charges."]}, "run_times": {"relaxation_and_ground_state": ["The learned potential PET-OMat, first guess at the structure, which DFT may not use (10 atoms): 9 s on 4 vCPUs (AMD EPYC).", "r²SCAN+rVV10 single point, 2 runs (10 atoms, spin-polarised): 11 s (50 k-points) and 14 s (4×4×4 k-mesh, light settings) on 4 vCPUs (AMD EPYC).", "r²SCAN+rVV10 single point, 14 runs (spin-polarised, light settings): from 7 s (10 atoms, 196 k-points) to 24 s (40 atoms, 49 k-points) on 16 vCPUs (AMD EPYC), summing to 3.0 min.", "r²SCAN+rVV10 relaxation, 9 runs (spin-polarised): from 20 s (10 atoms, 8×8×8 k-mesh, 2 steps) to 1.9 min (40 atoms, 49 k-points, 7 steps) on 16 vCPUs, summing to 8.0 min.", "r²SCAN+rVV10 single point with band energies, 4 runs (10 atoms, 8×8×8 k-mesh, spin-polarised): from 20 s (bands at 26 k-points) to 39 s (bands at 174 k-points) on 16 vCPUs (AMD EPYC), summing to 1.7 min.", "Together these used 3.4 vCPU-hours."]}}